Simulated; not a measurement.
{"formula": "BiTeO4", "space_group": "C2", "property": "doping limits", "method": {"name": "r²SCAN supercells of the charged native defects, at one k-point, corrected for their size, and set against HSE06's band edges", "program": "VASP 6.6.1, with our DFT code for the band edges and the permittivity, and pydefect 0.10.1 for the correction", "known_error": "Where two crystals' limits differed by 0.75 eV or more, the one with the lower value had reached the higher measured carrier density in 26 of 26 p-type pairs, mostly against three oxides, and 36 of 47 n-type ones, and in wide gaps the limits can be too hopeful by 0.7 eV or more."}, "notes": ["A limit is the Fermi level at which the first of these native defects costs nothing, and says nothing of whether a dopant dissolves or is shallow.", "The remaining notes are on the crystal's structure and ground state.", "With spin–orbit coupling a gap in r²SCAN is usually too narrow, so it needn't be nearer the real one than the gap without."], "caution": "Some of these results are doubtful; see the notes after them.", "values": {"host_band_gap_eV": 3.74, "p_type_limit_above_valence_band_eV": 1.62, "n_type_limit_below_conduction_band_eV": 1.5, "growth_for_these_limits": "the best for each doping"}, "structure": {"cell": {"a": 12.788, "b": 5.608, "c": 10.306, "beta": 114.56}, "sites": [["Bi", "2a", 0, 0, 0], ["Bi", "2b", 0, 0.0673, 0.5], ["Bi", "4c", 0.2251, 0.5085, 0.0986], ["Te", "4c", -0.0006, 0.552, 0.2493], ["Te", "4c", 0.2328, 0.6301, 0.6354], ["O", "4c", 0.0685, 0.767, 0.4058], ["O", "4c", 0.0784, 0.331, 0.9065], ["O", "4c", 0.1003, 0.6675, 0.1662], ["O", "4c", 0.0989, 0.3019, 0.3584], ["O", "4c", 0.1033, 0.7924, 0.874], ["O", "4c", 0.111, 0.4527, 0.6699], ["O", "4c", 0.1833, 0.9416, 0.6541], ["O", "4c", 0.1849, 0.148, 0.1585]], "relaxed_in": "r²SCAN", "starting_structure": "a calculated one from the Alexandria database"}, "ground_state": {"method": "r²SCAN", "program": "our DFT code", "energy_above_hull_meV_per_atom": 0, "magnetic_order": "none"}, "notes_on_the_results": {"notes": ["The limits are from vacancies of Bi, Te and O; interstitial Bi, Te and O; the antisites Bi on Te, Bi on O, Te on Bi, Te on O, O on Bi and O on Te. Of the sites of O, only three were calculated. Net charges are in brackets, with any spin. The elements' usual charges are no guide here, so each is taken with its electrons paired at growing charges of both signs, up to one that is too great for it, and beyond 4 only as far as its ions' full charges lead. Unpaired electrons are tried where one of those states has a level for them. A listed state needn't be the defect's stable one anywhere in the gap, and at a high charge may include carriers that the host traps beside it. A defect that rebuilds its bonds in a way that wasn't calculated may cost less, which would make a limit too hopeful. The supercell has 72 atoms, and its images lie 10.3 Å apart. There, at one mean-value k-point, away from Γ, VASP relaxed 360 defect structures with PBEsol, and then, with r²SCAN, each defect's best at each charge that it held. A relaxation stops, often at its first step in the second functional, once it is predicted to gain under 4 meV more in the first or 8 meV in the second, and that gain is counted. One that runs out of steps may have up to 50 meV left. The size correction (after Kumagai and Oba) uses a static permittivity of 24 to 67 by axis.", "Aligned by the mean electrostatic potential, HSE06's valence-band top lies 0.51 eV below r²SCAN's, and its conduction-band bottom 0.27 eV above r²SCAN's, whose gap is 2.96 eV with the supercell's settings. These values leave out spin–orbit coupling, which narrows the ground state's gap by 0.18 eV. The chemical potentials are bounded by the crystal's competing phases, calculated in our DFT code with r²SCAN at 0 K, and by O₂ at 1000 K and 1 bar, with free energies from CODATA and the NIST-JANAF tables. Any lower form of its own formula is ignored.", "p-type limit: 1.62 eV, counted from the valence-band top into the gap. With the Fermi level there, Te on Bi (+) costs nothing. This is in the growth that favours p-type doping most, with chemical potentials, counted from the elements at 0 K, of −1.84 eV for Bi, −1.11 eV for Te and −1.10 eV for O, in equilibrium with O₂ gas at 1000 K and 1 bar and solid Bi₆Te₂O₁₅.", "In that growth, with the Fermi level at the valence-band top, the formation energies, in the order in which the donors would pin it, are −1.62 eV for Te on Bi (+), −2.20 eV for the O vacancy (2+), −6.55 eV for Te on O (6+), −4.34 eV for interstitial Te (4+), −7.33 eV for Te on O (7+, spin 1/2), −5.13 eV for interstitial Te (5+, spin 1/2), −6.12 eV for interstitial Te (6+), −4.82 eV for Te on O (5+, spin 1/2), −4.80 eV for Bi on O (5+), −3.41 eV for Te on O (4+), −2.97 eV for Bi on O (4+, spin 1/2), −1.59 eV for interstitial Bi (3+), −2.60 eV for interstitial Bi (5+), −1.55 eV for Bi on O (3+), −3.53 eV for Bi on O (7+), −1.48 eV for interstitial Te (3+, spin 1/2), −2.81 eV for Bi on O (6+, spin 1/2), −1.87 eV for interstitial Bi (4+, spin 1/2), −0.87 eV for Te on O (3+, spin 1/2), −0.26 eV for the O vacancy (+, spin 1/2), 0.00 eV for interstitial O (2+), 0.45 eV for interstitial Te (2+), 0.81 eV for interstitial Bi (2+, spin 1/2), 0.94 eV for Te on O (2+), 2.96 eV for Bi on Te (3+), 2.64 eV for Bi on O (2+, spin 1/2), 7.03 eV for O on Te (5+, spin 1/2), 1.42 eV for interstitial O (+, spin 1/2), 7.00 eV for O on Te (4+), 1.93 eV for Bi on Te (+), 6.90 eV for O on Bi (3+), 2.55 eV for interstitial Bi (+), 8.10 eV for O on Te (3+, spin 1/2), 6.74 eV for the Bi vacancy (2+, spin 1/2), 8.25 eV for O on Te (2+), 4.23 eV for Bi on O (+), 5.67 eV for O on Bi (+), 7.29 eV for the Bi vacancy (+) and 9.09 eV for O on Te (+, spin 1/2). Where a defect costs more at a greater charge, by these energies it never takes that charge with the Fermi level in the gap. For the Te vacancy (2+), a lower form of interstitial Bi (3+), a lower form of interstitial Bi (5+) and a lower form of Bi on O (7+) there is only a rough estimate from PBEsol, by which each would pin the Fermi level later. Te on Bi (+) has 5 O at 1.94 to 2.37 Å, where Bi had 5 O at 2.18 to 2.42 Å, and lies 0.3 Å off the site.", "n-type limit: 1.50 eV, counted from the conduction-band bottom into the gap. With the Fermi level there, Bi on Te (−) costs nothing. This is in the growth that favours n-type doping most, with chemical potentials, counted from the elements at 0 K, of −1.97 eV for Bi, −0.97 eV for Te and −1.10 eV for O, in equilibrium with solid TeO₂ from our own calculations and solid Bi₂Te₃O₈(TeO₃) from the Materials Project. The limit depends on how stable solid TeO₂ really is, for which only a predicted structure was used.", "In that growth, with the Fermi level at the conduction-band bottom, the formation energies, in the order in which the acceptors would pin it, are −1.50 eV for Bi on Te (−), −3.71 eV for the Bi vacancy (3−), −5.68 eV for the Bi vacancy (5−), −3.20 eV for Bi on Te (3−), −7.42 eV for O on Bi (7−), −5.73 eV for O on Bi (6−, spin 1/2), −2.85 eV for Te on Bi (3−), −5.53 eV for the Te vacancy (6−), −3.59 eV for the Te vacancy (4−), −3.42 eV for interstitial O (4−), −3.36 eV for the O vacancy (4−), −4.00 eV for O on Bi (5−), −0.65 eV for Te on Bi (−), −2.40 eV for O on Bi (4−, spin 1/2), −1.19 eV for the O vacancy (2−), −1.11 eV for interstitial O (2−), −4.12 eV for O on Te (8−), −2.85 eV for O on Te (6−), −1.04 eV for the Te vacancy (3−, spin 1/2), −1.36 eV for O on Te (4−), −0.48 eV for O on Bi (3−), −0.18 eV for the Bi vacancy (2−, spin 1/2), 0.26 eV for O on Te (3−, spin 1/2), 1.16 eV for Te on O (4−), 1.70 eV for interstitial Te (4−), 1.34 eV for interstitial Bi (3−), 1.48 eV for O on Bi (2−, spin 1/2), 0.76 eV for interstitial O (−, spin 1/2), 2.62 eV for interstitial Te (3−, spin 1/2), 1.78 eV for the Te vacancy (2−, spin 1), 2.93 eV for Bi on O (3−), 2.45 eV for O on Te (2−), 2.83 eV for Te on O (2−), 3.44 eV for interstitial Bi (2−, spin 1/2), 3.50 eV for interstitial Te (2−), 3.76 eV for Bi on O (2−, spin 1/2), 3.20 eV for O on Bi (−), 3.44 eV for the Bi vacancy (−), 3.90 eV for interstitial Bi (−), 4.36 eV for O on Te (−, spin 1/2), 4.77 eV for interstitial Te (−, spin 1/2), 4.97 eV for the Te vacancy (−, spin 1/2) and 5.69 eV for Bi on O (−). For a lower form of O on Te (8−) there is only a rough estimate from PBEsol, by which it would pin the Fermi level later. Bi on Te (−) has 5 O at 2.15 to 2.59 Å, where Te had 5 O at 1.89 to 2.54 Å, and lies 0.3 Å off the site.", "HSE06 often falls short in a gap this wide. DD-RSH-CAM, a hybrid whose exact exchange follows the crystal's screening in r²SCAN, puts the band edges 4.5 eV apart, by our DFT code and without spin–orbit coupling. In oxides that is often 0.5 eV or more too wide. With its edges in place of HSE06's, the same defects would give a p-type limit of 2.06 eV and an n-type limit of 1.80 eV. In our tests on four oxides and nitrides, published n-type limits lay within about 0.2 eV of DD-RSH-CAM's, and three p-type ones between the two hybrids'.", "The Bi vacancy (3+), the Te vacancy (4+), the Te vacancy (3+), the O vacancy (4+), the O vacancy (3+), interstitial O (4+), interstitial O (3+), Bi on Te (2+), Te on Bi (3+), Te on Bi (2+), Te on O (8+) and O on Bi (2+) are left out, since each doesn't hold that charge here, and takes electrons from the valence band or from distant atoms. The Bi vacancy (4−), the Te vacancy (5−), the O vacancy (−), the O vacancy (3−), interstitial O (3−), Bi on Te (2−), Te on Bi (2−), Te on O (−), Te on O (3−), O on Te (5−) and O on Te (7−) are left out, since each doesn't hold that charge here, and gives electrons to the conduction band or to distant atoms. Whether a defect holds a charge was tested only in PBEsol or r²SCAN, so a state that is left out might be held with the Fermi level between r²SCAN's band edge and HSE06's. One of the runs for each of O on Bi (5−) and O on Bi (7−) gave no usable energy, so a cheaper form may have been missed. A hole or an electron in a wide orbital that is made of a band's own states is taken to move with that band's edge from r²SCAN to HSE06. The formation energies above include that change, which is 2.06 eV for the Bi vacancy (+), 2.06 eV for the Bi vacancy (2+, spin 1/2), 1.03 eV for Bi on Te (+), 1.03 eV for Bi on Te (3+), 0.51 eV for Bi on O (6+, spin 1/2), 2.06 eV for O on Bi (3+), 0.51 eV for O on Te (3+, spin 1/2), 0.51 eV for O on Te (5+, spin 1/2), 1.03 eV for the Bi vacancy (−), 0.51 eV for the Bi vacancy (2−, spin 1/2) and 0.51 eV for the Te vacancy (−, spin 1/2).", "Another form of this crystal is 4 meV per atom lower, so this one may be unstable to a distortion that this supercell can't hold.", "The remaining notes are on the crystal's structure and ground state.", "Without spin–orbit coupling, a wide gap in r²SCAN of an oxide of Bi is typically within about 10% of the measured edge of absorption."]}, "run_times": {"this_property": ["Our DFT code, r²SCAN single point (24 atoms, 30 k-points): 22 s on 4 vCPUs (AMD EPYC).", "Our DFT code, HSE06 single point with band energies (24 atoms, 30 k-points, bands at 4 k-points): 3.7 min on 16 vCPUs (AMD EPYC).", "Our DFT code, r²SCAN single point with band energies (24 atoms, 60 k-points, bands at 4 k-points): 12 s on 16 vCPUs (AMD EPYC).", "Our DFT code, r²SCAN DFPT Γ-point phonons, permittivity and Born charges with their ground state (24 atoms, 30 k-points, further k-points of its own for the field's response): 97 s on 16 vCPUs (AMD EPYC).", "pydefect, finite-size charge corrections, 445 runs: 2 to 6 s each on 4 vCPUs, summing to 20 min.", "Our DFT code, r²SCAN DFPT permittivity and Born charges with their ground state (24 atoms, 30 k-points, further k-points of its own for the field's response): 38 s on 16 vCPUs (AMD EPYC).", "Our DFT code, RPA@r²SCAN dielectric matrix at one q-point with its ground state (24 atoms, 3 k-points, 1,402 empty bands, 150 eV screening cutoff): 2.2 min on 16 vCPUs (AMD EPYC).", "Our DFT code, DD-RSH-CAM single point (24 atoms, 30 k-points): 3.6 min on 16 vCPUs (AMD EPYC).", "Our DFT code, DD-RSH-CAM's screened stand-in single point with band energies (24 atoms, 30 k-points, bands at 4 k-points): 4.8 min on 16 vCPUs (AMD EPYC).", "Its runs, timed or not, include those on the perfect crystal, and any on an element, but not those behind its hull of competing phases."]}}